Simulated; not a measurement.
{"formula": "Ag2Zn2Ga", "space_group": "C2/c", "property": "electric field gradients and quadrupole couplings", "method": {"name": "r²SCAN", "program": "dft", "known_error": "In our tests on 74 crystals, 83 quadrupole couplings of various elements lay typically 10% from the measured ones, and within 25% four times in five, though small ones can be far off."}, "notes": ["The gradients are for atoms at rest. Vzz is the tensor's principal value of largest size. A coupling is the size of eQVzz/h, for the isotope's tabulated quadrupole moment Q (Stone, IAEA, INDC(NDS)-0833, 2021)."], "caution": "Some of these results are doubtful; see the notes after them.", "structure": {"cell": {"a": 9.349, "b": 4.985, "c": 7.192, "beta": 109.93}, "sites": [["Ag", "8f", 0.1924, 0.1586, 0.1511], ["Zn", "8f", 0.1033, 0.338, 0.454], ["Ga", "4e", 0, 0.8121, 0.25]], "relaxed_in": "r²SCAN", "starting_structure": "a calculated one from the Alexandria database"}, "values": {"sites": {"Ag": {"Vzz_1e21_V_per_m2": -0.92, "asymmetry": 0.48}, "Zn": {"Vzz_1e21_V_per_m2": 1.37, "asymmetry": 0.95, "isotope": "67Zn", "quadrupole_coupling_size_MHz": 4.04, "highest_NQR_line_MHz": 1.08}, "Ga": {"Vzz_1e21_V_per_m2": 2.43, "asymmetry": 0.74, "Vzz_axis": "along b", "isotope": "69Ga", "quadrupole_coupling_size_MHz": 10.0, "highest_NQR_line_MHz": 5.46}}}, "ground_state": {"method": "r²SCAN", "program": "dft", "energy_above_hull_meV_per_atom": 39, "magnetic_order": "none"}, "notes_on_the_results": {"notes": ["By Löwdin's projections, Ga's p orbital along the axis of Vzz holds 1.05 electrons, and the two across it 1.07 each on average. These counts move charge from anions to cations, so they compare only between sites with like neighbours, and to about 0.03 electron. In our tests an imbalance of under 0.2 electron followed the gradient poorly.", "At Ag and Zn, a coarser mesh of k-points may change the gradient by up to a quarter, or by 0.04 × 10²¹ V/m² where it is small.", "Where the asymmetry is near 1, Vzz's sign and axis say little."]}, "run_times": {"this_property": ["r²SCAN single point with electric field gradients, 2 runs (10 atoms): 22 s (1,280 k-points) and 45 s (2,800 k-points) on 16 vCPUs (AMD EPYC).", "r²SCAN single point (10 atoms, 576 k-points): 21 s on 16 vCPUs (AMD EPYC).", "Together these used 23 vCPU-minutes."]}}